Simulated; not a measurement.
{"series": "Core levels after adsorption of CCTBA on the metals, nitrides and oxides that meet in selective deposition", "what_changes": "the surface", "about": "These values are gathered from the members' own records, and the series may have further members that aren't given here. A pair of members is compared in the methods that have both. The methods disagree on it if two put it in opposite orders, each by more than any stated margin, and it's otherwise too close to tell if one is within that margin. Signs are counted likewise. A percentage is null where the mean size is within the margin. Agreement between methods doesn't show that they're right.", "quantities": [{"quantity": "Co 2p3/2 binding energy from the Fermi level, in eV", "methods_and_checks": ["Plane-wave PAW DFT in VASP 6.6.1, as the difference of total energies with and without a core hole, corrected on a surface for the hole's periodic images. Each functional takes the same structure, which r²SCAN+rVV10 in our DFT code relaxed, mostly from a learned potential's proposal. Each element's binding energies are tied to one measured line, so the functionals' agreement on their size shows little, and it's their changes between members that test them. The runs have a frozen core, and on our test molecules r²SCAN's 2p shifts of Al, Si, P and S were on average 6 to 7% larger than all-electron PySCF's, by up to 0.6 eV, and some metals' were off by as large a share or more. A small shift whose initial- and final-state parts nearly cancel can be off by a larger one. A member with unlike atoms of an element gives the sort that its note names. Unless the quantity names an element, that atom can be of another element from one member to the next, as the one that binds comes first. Outside metals each face has its own zero, its vacuum level, so a change of binding energy between faces includes that of their potentials, and spectra wouldn't show it as it stands. Members can differ in their site and coverage, and their own records have the known errors."], "members": [{"member": "bare Cu(111)", "note": "2p3/2 of Co in CCTBA, bonded to 4 C, and to 3 Cu of the surface; its own record has a doubt; its sort is unchecked against measurements", "r²SCAN": 779.38, "RPBE": 779.42, "PBEsol": 779.42}, {"member": "bare Ru(0001)", "note": "2p3/2 of Co in CCTBA, bonded to 4 C and Co, and to 2 Ru of the surface; its own record has a doubt; its sort is unchecked against measurements", "r²SCAN": 779.2, "RPBE": 779.25, "PBEsol": 779.25}, {"member": "bare Mo(110)", "note": "2p3/2 of Co in CCTBA, bonded to 5 C, and to Mo of the surface; its own record has a doubt; its sort is unchecked against measurements", "r²SCAN": 779.27, "RPBE": 779.3, "PBEsol": 779.32}], "agreement": {"margin": 0.1, "all methods": {"on_each_member's_sign": {"agree": 3, "disagree": 0}, "on_each_pair's_order": {"agree": 1, "disagree": 0, "too_close_to_tell": 2}}, "RPBE against r²SCAN": {"on_each_member's_sign": {"agree": 3, "disagree": 0}, "on_each_pair's_order": {"agree": 2, "disagree": 0, "too_close_to_tell": 1}, "mean_difference": 0.04, "mean_absolute_difference_as_percent_of_the_mean_size": 0.0, "mean_absolute_difference_in_changes_between_members_as_percent_of_their_mean_size": 11.1}, "PBEsol against r²SCAN": {"on_each_member's_sign": {"agree": 3, "disagree": 0}, "on_each_pair's_order": {"agree": 1, "disagree": 0, "too_close_to_tell": 2}, "mean_difference": 0.0467, "mean_absolute_difference_as_percent_of_the_mean_size": 0.0, "mean_absolute_difference_in_changes_between_members_as_percent_of_their_mean_size": 5.6}}}, {"quantity": "shift from free CCTBA's Co bonded to 5 C and Co, in eV", "methods_and_checks": ["Plane-wave PAW DFT in VASP 6.6.1, as the difference of total energies with and without a core hole, corrected on a surface for the hole's periodic images. Each functional takes the same structure, which r²SCAN+rVV10 in our DFT code relaxed, mostly from a learned potential's proposal. Each element's binding energies are tied to one measured line, so the functionals' agreement on their size shows little, and it's their changes between members that test them. The runs have a frozen core, and on our test molecules r²SCAN's 2p shifts of Al, Si, P and S were on average 6 to 7% larger than all-electron PySCF's, by up to 0.6 eV, and some metals' were off by as large a share or more. A small shift whose initial- and final-state parts nearly cancel can be off by a larger one. A member with unlike atoms of an element gives the sort that its note names. Unless the quantity names an element, that atom can be of another element from one member to the next, as the one that binds comes first. Outside metals each face has its own zero, its vacuum level, so a change of binding energy between faces includes that of their potentials, and spectra wouldn't show it as it stands. Members can differ in their site and coverage, and their own records have the known errors."], "members": [{"member": "bare Cu(111)", "note": "2p3/2 of Co in CCTBA, bonded to 4 C, and to 3 Cu of the surface; counted from free CCTBA's Co bonded to 5 C and Co; its own record has a doubt; its sort is unchecked against measurements", "r²SCAN": -2.64, "RPBE": -2.71, "PBEsol": -2.52}, {"member": "bare Ru(0001)", "note": "2p3/2 of Co in CCTBA, bonded to 4 C and Co, and to 2 Ru of the surface; counted from free CCTBA's Co bonded to 5 C and Co; its own record has a doubt; its sort is unchecked against measurements", "r²SCAN": -2.62, "RPBE": -2.62, "PBEsol": -2.44}, {"member": "bare Mo(110)", "note": "2p3/2 of Co in CCTBA, bonded to 5 C, and to Mo of the surface; counted from free CCTBA's Co bonded to 5 C and Co; its own record has a doubt; its sort is unchecked against measurements", "r²SCAN": -2.99, "RPBE": -3.01, "PBEsol": -2.83}, {"member": "β-Si₃N₄(0001) with 6.0 NH₂ and 6.0 NH per nm²", "note": "2p3/2 of Co in CCTBA (which has no bond to the surface), bonded to 5 C and Co; counted from free CCTBA's Co bonded to 5 C and Co; its own record has a doubt; its sort is unchecked against measurements. Its energy was slow to settle, probably as electrons drifted into a level that the hole pulls down, so every functional's value may include some or all of that transfer. Its values, but for PBEsol's, are from a second start, which stops sooner, with less transfer of electrons, and where a transfer is real the first may be the better.", "PBEsol": -1.07}, {"member": "hydroxylated α-Al₂O₃(0001), with 15.3 bridging OH per nm²", "note": "2p3/2 of Co in CCTBA (which has no bond to the surface), bonded to 5 C and Co; counted from free CCTBA's Co bonded to 5 C and Co; its sort is unchecked against measurements", "r²SCAN": -0.91, "HSE06": -0.89, "PBEsol": -0.94}, {"member": "hydroxylated monoclinic HfO₂(-111), with 2.3 terminal OH and 2.3 bridging OH per nm²", "note": "2p3/2 of Co in CCTBA, bonded to 5 C and Co; counted from free CCTBA's Co bonded to 5 C and Co; its sort is unchecked against measurements", "r²SCAN": -0.22, "HSE06": -0.21, "PBEsol": -0.3}, {"member": "amorphous SiO₂ with 4.1 OH per nm²", "note": "2p3/2 of Co in CCTBA (which has no bond to the surface), bonded to 5 C and Co; counted from free CCTBA's Co bonded to 5 C and Co; its sort is unchecked against measurements", "r²SCAN": -0.66, "HSE06": -0.63, "PBEsol": -0.71}, {"member": "α-cristobalite SiO₂(101) with 4.9 single silanols per nm²", "note": "2p3/2 of Co in CCTBA (which has no bond to the surface), bonded to 5 C and Co; counted from free CCTBA's Co bonded to 5 C and Co; its sort is unchecked against measurements", "r²SCAN": -0.34, "HSE06": -0.34, "PBEsol": -0.38}, {"member": "amorphous SiO₂ with 4.1 Si–CH₃ per nm²", "note": "2p3/2 of Co in CCTBA (which has no bond to the surface), bonded to 5 C and Co; counted from free CCTBA's Co bonded to 5 C and Co; its sort is unchecked against measurements", "r²SCAN": -0.95, "HSE06": -0.93}]}, {"quantity": "C 1s binding energy from the Fermi level, in eV", "methods_and_checks": ["Plane-wave PAW DFT in VASP 6.6.1, as the difference of total energies with and without a core hole, corrected on a surface for the hole's periodic images. Each functional takes the same structure, which r²SCAN+rVV10 in our DFT code relaxed, mostly from a learned potential's proposal. Each element's binding energies are tied to one measured line, so the functionals' agreement on their size shows little, and it's their changes between members that test them. The runs have a frozen core, and on our test molecules r²SCAN's 2p shifts of Al, Si, P and S were on average 6 to 7% larger than all-electron PySCF's, by up to 0.6 eV, and some metals' were off by as large a share or more. A small shift whose initial- and final-state parts nearly cancel can be off by a larger one. A member with unlike atoms of an element gives the sort that its note names. Unless the quantity names an element, that atom can be of another element from one member to the next, as the one that binds comes first. Outside metals each face has its own zero, its vacuum level, so a change of binding energy between faces includes that of their potentials, and spectra wouldn't show it as it stands. Members can differ in their site and coverage, and their own records have the known errors."], "members": [{"member": "bare Cu(111)", "note": "1s of C in CCTBA, bonded to H, C and Co, and to 3 Cu of the surface; its own record has a doubt; its sort is unchecked against measurements", "r²SCAN": 283.34, "RPBE": 283.44, "PBEsol": 283.62}, {"member": "bare Ru(0001)", "note": "1s of C in CCTBA, bonded to O and Co, and to 3 Ru of the surface; its own record has a doubt; its sort is unchecked against measurements", "r²SCAN": 285.25, "RPBE": 285.26, "PBEsol": 285.46}, {"member": "bare Mo(110)", "note": "1s of C in CCTBA, bonded to O and Co, and to 3 Mo of the surface; its own record has a doubt; its sort is unchecked against measurements", "r²SCAN": 284.62, "RPBE": 284.66, "PBEsol": 284.88}]}, {"quantity": "shift from free CCTBA's C bonded to H, C and 2 Co, in eV", "methods_and_checks": ["Plane-wave PAW DFT in VASP 6.6.1, as the difference of total energies with and without a core hole, corrected on a surface for the hole's periodic images. Each functional takes the same structure, which r²SCAN+rVV10 in our DFT code relaxed, mostly from a learned potential's proposal. Each element's binding energies are tied to one measured line, so the functionals' agreement on their size shows little, and it's their changes between members that test them. The runs have a frozen core, and on our test molecules r²SCAN's 2p shifts of Al, Si, P and S were on average 6 to 7% larger than all-electron PySCF's, by up to 0.6 eV, and some metals' were off by as large a share or more. A small shift whose initial- and final-state parts nearly cancel can be off by a larger one. A member with unlike atoms of an element gives the sort that its note names. Unless the quantity names an element, that atom can be of another element from one member to the next, as the one that binds comes first. Outside metals each face has its own zero, its vacuum level, so a change of binding energy between faces includes that of their potentials, and spectra wouldn't show it as it stands. Members can differ in their site and coverage, and their own records have the known errors."], "members": [{"member": "bare Cu(111)", "note": "1s of C in CCTBA, bonded to H, C and Co, and to 3 Cu of the surface; counted from free CCTBA's C bonded to H, C and 2 Co; its own record has a doubt; its sort is unchecked against measurements", "r²SCAN": -2.0, "RPBE": -2.04, "PBEsol": -1.83}, {"member": "bare Ru(0001)", "note": "1s of C in CCTBA, bonded to H and C, and to 3 Ru of the surface; counted from free CCTBA's C bonded to H, C and 2 Co; its own record has a doubt; its sort is unchecked against measurements", "r²SCAN": -1.16, "RPBE": -1.15}, {"member": "bare Mo(110)", "note": "1s of C in CCTBA, bonded to H, C and 2 Co, and to 3 Mo of the surface; counted from free CCTBA's C bonded to H, C and 2 Co; its own record has a doubt; its sort is unchecked against measurements", "r²SCAN": -1.26, "RPBE": -1.28, "PBEsol": -1.1}, {"member": "β-Si₃N₄(0001) with 6.0 NH₂ and 6.0 NH per nm²", "note": "1s of C in CCTBA (which has no bond to the surface), bonded to H, C and 2 Co; counted from free CCTBA's C bonded to H, C and 2 Co; its own record has a doubt; its sort is unchecked against measurements. Its energy was slow to settle, probably as electrons drifted into a level that the hole pulls down, so every functional's value may include some or all of that transfer. Its values, but for PBEsol's, are from a second start, which stops sooner, with less transfer of electrons, and where a transfer is real the first may be the better.", "HSE06": -1.1, "PBEsol": -1.2}, {"member": "hydroxylated α-Al₂O₃(0001), with 15.3 bridging OH per nm²", "note": "1s of C in CCTBA (which has no bond to the surface), bonded to H, C and 2 Co; counted from free CCTBA's C bonded to H, C and 2 Co; its sort is unchecked against measurements", "r²SCAN": -1.22, "HSE06": -1.17, "PBEsol": -1.25}, {"member": "hydroxylated monoclinic HfO₂(-111), with 2.3 terminal OH and 2.3 bridging OH per nm²", "note": "1s of C in CCTBA, bonded to H, C and 2 Co; counted from free CCTBA's C bonded to H, C and 2 Co; its sort is unchecked against measurements", "r²SCAN": -0.2, "HSE06": -0.17, "PBEsol": -0.28}, {"member": "amorphous SiO₂ with 4.1 OH per nm²", "note": "1s of C in CCTBA (which has no bond to the surface), bonded to H, C and 2 Co; counted from free CCTBA's C bonded to H, C and 2 Co; its sort is unchecked against measurements", "r²SCAN": -0.6, "HSE06": -0.6, "PBEsol": -0.64}, {"member": "α-cristobalite SiO₂(101) with 4.9 single silanols per nm²", "note": "1s of C in CCTBA (which has no bond to the surface), bonded to H, C and 2 Co; counted from free CCTBA's C bonded to H, C and 2 Co; its sort is unchecked against measurements", "r²SCAN": -0.49, "HSE06": -0.47, "PBEsol": -0.53}, {"member": "amorphous SiO₂ with 4.1 Si–CH₃ per nm²", "note": "1s of C in CCTBA (which has no bond to the surface), bonded to H, C and 2 Co; counted from free CCTBA's C bonded to H, C and 2 Co; its sort is unchecked against measurements", "r²SCAN": -1.07, "HSE06": -1.05, "PBEsol": -1.1}]}, {"quantity": "O 1s binding energy from the Fermi level, in eV", "methods_and_checks": ["Plane-wave PAW DFT in VASP 6.6.1, as the difference of total energies with and without a core hole, corrected on a surface for the hole's periodic images. Each functional takes the same structure, which r²SCAN+rVV10 in our DFT code relaxed, mostly from a learned potential's proposal. Each element's binding energies are tied to one measured line, so the functionals' agreement on their size shows little, and it's their changes between members that test them. The runs have a frozen core, and on our test molecules r²SCAN's 2p shifts of Al, Si, P and S were on average 6 to 7% larger than all-electron PySCF's, by up to 0.6 eV, and some metals' were off by as large a share or more. A small shift whose initial- and final-state parts nearly cancel can be off by a larger one. A member with unlike atoms of an element gives the sort that its note names. Unless the quantity names an element, that atom can be of another element from one member to the next, as the one that binds comes first. Outside metals each face has its own zero, its vacuum level, so a change of binding energy between faces includes that of their potentials, and spectra wouldn't show it as it stands. Members can differ in their site and coverage, and their own records have the known errors."], "members": [{"member": "bare Cu(111)", "note": "1s of O in CCTBA, bonded to C; its own record has a doubt; its sort is unchecked against measurements", "r²SCAN": 531.62, "RPBE": 531.59, "PBEsol": 531.68}, {"member": "bare Ru(0001)", "note": "1s of O in CCTBA, bonded to C, and to Ru of the surface; its own record has a doubt; its sort is unchecked against measurements", "r²SCAN": 530.73, "RPBE": 530.75, "PBEsol": 530.9}, {"member": "bare Mo(110)", "note": "1s of O in CCTBA, bonded to C, and to 2 Mo of the surface; its own record has a doubt; its sort is unchecked against measurements", "r²SCAN": 531.26, "RPBE": 531.3, "PBEsol": 531.48}], "agreement": {"margin": 0.1, "all methods": {"on_each_member's_sign": {"agree": 3, "disagree": 0}, "on_each_pair's_order": {"agree": 3, "disagree": 0}}, "RPBE against r²SCAN": {"on_each_member's_sign": {"agree": 3, "disagree": 0}, "on_each_pair's_order": {"agree": 3, "disagree": 0}, "mean_difference": 0.01, "mean_absolute_difference_as_percent_of_the_mean_size": 0.0, "mean_absolute_difference_in_changes_between_members_as_percent_of_their_mean_size": 7.9}, "PBEsol against r²SCAN": {"on_each_member's_sign": {"agree": 3, "disagree": 0}, "on_each_pair's_order": {"agree": 3, "disagree": 0}, "mean_difference": 0.15, "mean_absolute_difference_as_percent_of_the_mean_size": 0.0, "mean_absolute_difference_in_changes_between_members_as_percent_of_their_mean_size": 18.0}}}, {"quantity": "shift from free CCTBA's O bonded to C, in eV", "methods_and_checks": ["Plane-wave PAW DFT in VASP 6.6.1, as the difference of total energies with and without a core hole, corrected on a surface for the hole's periodic images. Each functional takes the same structure, which r²SCAN+rVV10 in our DFT code relaxed, mostly from a learned potential's proposal. Each element's binding energies are tied to one measured line, so the functionals' agreement on their size shows little, and it's their changes between members that test them. The runs have a frozen core, and on our test molecules r²SCAN's 2p shifts of Al, Si, P and S were on average 6 to 7% larger than all-electron PySCF's, by up to 0.6 eV, and some metals' were off by as large a share or more. A small shift whose initial- and final-state parts nearly cancel can be off by a larger one. A member with unlike atoms of an element gives the sort that its note names. Unless the quantity names an element, that atom can be of another element from one member to the next, as the one that binds comes first. Outside metals each face has its own zero, its vacuum level, so a change of binding energy between faces includes that of their potentials, and spectra wouldn't show it as it stands. Members can differ in their site and coverage, and their own records have the known errors."], "members": [{"member": "bare Cu(111)", "note": "1s of O in CCTBA, bonded to C; counted from free CCTBA's O bonded to C; its own record has a doubt; its sort is unchecked against measurements", "r²SCAN": -3.05, "RPBE": -3.12, "PBEsol": -2.94}, {"member": "bare Ru(0001)", "note": "1s of O in CCTBA, bonded to C, and to Ru of the surface; counted from free CCTBA's O bonded to C; its own record has a doubt; its sort is unchecked against measurements", "r²SCAN": -3.74, "RPBE": -3.69, "PBEsol": -3.47}, {"member": "bare Mo(110)", "note": "1s of O in CCTBA, bonded to C, and to 2 Mo of the surface; counted from free CCTBA's O bonded to C; its own record has a doubt; its sort is unchecked against measurements", "r²SCAN": -3.63, "RPBE": -3.57, "PBEsol": -3.32}, {"member": "β-Si₃N₄(0001) with 6.0 NH₂ and 6.0 NH per nm²", "note": "1s of O in CCTBA (which has no bond to the surface), bonded to C; counted from free CCTBA's O bonded to C; its own record has a doubt; its sort is unchecked against measurements. Its energy was slow to settle, probably as electrons drifted into a level that the hole pulls down, so every functional's value may include some or all of that transfer.", "PBEsol": -1.04}, {"member": "hydroxylated α-Al₂O₃(0001), with 15.3 bridging OH per nm²", "note": "1s of O in CCTBA (which has no bond to the surface), bonded to C; counted from free CCTBA's O bonded to C; its own record has a doubt; its sort is unchecked against measurements. Its energy was slow to settle, probably as electrons drifted into a level that the hole pulls down, so every functional's value may include some or all of that transfer.", "HSE06": -0.91}, {"member": "hydroxylated monoclinic HfO₂(-111), with 2.3 terminal OH and 2.3 bridging OH per nm²", "note": "1s of O in CCTBA, bonded to C, and to Hf of the surface; counted from free CCTBA's O bonded to C; its sort is unchecked against measurements", "r²SCAN": -0.15, "HSE06": -0.16, "PBEsol": -0.24}, {"member": "amorphous SiO₂ with 4.1 OH per nm²", "note": "1s of O in CCTBA (which has no bond to the surface), bonded to C; counted from free CCTBA's O bonded to C; its sort is unchecked against measurements", "r²SCAN": -0.59, "HSE06": -0.59, "PBEsol": -0.63}, {"member": "α-cristobalite SiO₂(101) with 4.9 single silanols per nm²", "note": "1s of O in CCTBA (which has no bond to the surface), bonded to C; counted from free CCTBA's O bonded to C; its sort is unchecked against measurements", "r²SCAN": -0.39, "HSE06": -0.39, "PBEsol": -0.42}, {"member": "amorphous SiO₂ with 4.1 Si–CH₃ per nm²", "note": "1s of O in CCTBA (which has no bond to the surface), bonded to C; counted from free CCTBA's O bonded to C; its sort is unchecked against measurements", "HSE06": -0.94, "PBEsol": -1.02}]}, {"quantity": "shift from free CCTBA's C bonded to O and Co, in eV", "methods_and_checks": ["Plane-wave PAW DFT in VASP 6.6.1, as the difference of total energies with and without a core hole, corrected on a surface for the hole's periodic images. Each functional takes the same structure, which r²SCAN+rVV10 in our DFT code relaxed, mostly from a learned potential's proposal. Each element's binding energies are tied to one measured line, so the functionals' agreement on their size shows little, and it's their changes between members that test them. The runs have a frozen core, and on our test molecules r²SCAN's 2p shifts of Al, Si, P and S were on average 6 to 7% larger than all-electron PySCF's, by up to 0.6 eV, and some metals' were off by as large a share or more. A small shift whose initial- and final-state parts nearly cancel can be off by a larger one. A member with unlike atoms of an element gives the sort that its note names. Unless the quantity names an element, that atom can be of another element from one member to the next, as the one that binds comes first. Outside metals each face has its own zero, its vacuum level, so a change of binding energy between faces includes that of their potentials, and spectra wouldn't show it as it stands. Members can differ in their site and coverage, and their own records have the known errors."], "members": [{"member": "bare Cu(111)", "note": "1s of C in CCTBA, bonded to O and Co, and to Cu of the surface; counted from free CCTBA's C bonded to O and Co (the mean of 6 such atoms, at 293.23 eV in r²SCAN, which lie from 293.15 to 293.38); its own record has a doubt; its sort is unchecked against measurements", "r²SCAN": -2.48, "RPBE": -2.48, "PBEsol": -2.31}, {"member": "bare Ru(0001)", "note": "1s of C in CCTBA, bonded to O and Co, and to 3 Ru of the surface; counted from free CCTBA's C bonded to O and Co (the mean of 6 such atoms, at 293.23 eV in r²SCAN, which lie from 293.15 to 293.38); its own record has a doubt; its sort is unchecked against measurements", "r²SCAN": -2.94, "RPBE": -2.77, "PBEsol": -2.61}, {"member": "bare Mo(110)", "note": "1s of C in CCTBA, bonded to O and Co, and to 3 Mo of the surface; counted from free CCTBA's C bonded to O and Co (the mean of 6 such atoms, at 293.23 eV in r²SCAN, which lie from 293.15 to 293.38); its own record has a doubt; its sort is unchecked against measurements", "r²SCAN": -3.98, "RPBE": -3.79, "PBEsol": -3.62}, {"member": "β-Si₃N₄(0001) with 6.0 NH₂ and 6.0 NH per nm²", "note": "1s of C in CCTBA (which has no bond to the surface), bonded to O and Co; counted from free CCTBA's C bonded to O and Co (the mean of 6 such atoms, at 293.23 eV in r²SCAN, which lie from 293.15 to 293.38); its own record has a doubt; its sort is unchecked against measurements. Its energy was slow to settle, probably as electrons drifted into a level that the hole pulls down, so every functional's value may include some or all of that transfer. Its values, but for PBEsol's, are from a second start, which stops sooner, with less transfer of electrons, and where a transfer is real the first may be the better.", "PBEsol": -1.03}, {"member": "hydroxylated α-Al₂O₃(0001), with 15.3 bridging OH per nm²", "note": "1s of C in CCTBA (which has no bond to the surface), bonded to O and Co; counted from free CCTBA's C bonded to O and Co; its own record has a doubt; its sort is unchecked against measurements. Its energy was slow to settle, probably as electrons drifted into a level that the hole pulls down, so every functional's value may include some or all of that transfer. Of its like atoms that share a line, only the one with the hole gives the shift. They differ in the gas, so a step to another member can include a change of atom.", "HSE06": -0.82, "PBEsol": -0.88}, {"member": "hydroxylated monoclinic HfO₂(-111), with 2.3 terminal OH and 2.3 bridging OH per nm²", "note": "1s of C in CCTBA, bonded to O and Co; counted from free CCTBA's C bonded to O and Co (the mean of 6 such atoms, at 293.23 eV in r²SCAN, which lie from 293.15 to 293.38); its own record has a doubt; its sort is unchecked against measurements. Its energy was slow to settle, probably as electrons drifted into a level that the hole pulls down, so every functional's value may include some or all of that transfer.", "HSE06": -0.02, "PBEsol": -0.13}, {"member": "amorphous SiO₂ with 4.1 OH per nm²", "note": "1s of C in CCTBA (which has no bond to the surface), bonded to O and Co; counted from free CCTBA's C bonded to O and Co (the mean of 6 such atoms, at 293.23 eV in r²SCAN, which lie from 293.15 to 293.38); its own record has a doubt; its sort is unchecked against measurements. Its energy was slow to settle, probably as electrons drifted into a level that the hole pulls down, so every functional's value may include some or all of that transfer.", "PBEsol": -0.59}, {"member": "α-cristobalite SiO₂(101) with 4.9 single silanols per nm²", "note": "1s of C in CCTBA (which has no bond to the surface), bonded to O and Co; counted from free CCTBA's C bonded to O and Co; its own record has a doubt; its sort is unchecked against measurements. Its energy was slow to settle, probably as electrons drifted into a level that the hole pulls down, so every functional's value may include some or all of that transfer. Of its like atoms that share a line, only the one with the hole gives the shift. They differ in the gas, so a step to another member can include a change of atom.", "HSE06": -0.28, "PBEsol": -0.33}, {"member": "amorphous SiO₂ with 4.1 Si–CH₃ per nm²", "note": "1s of C in CCTBA (which has no bond to the surface), bonded to O and Co; counted from free CCTBA's C bonded to O and Co (the mean of 6 such atoms, at 293.23 eV in r²SCAN, which lie from 293.15 to 293.38); its own record has a doubt; its sort is unchecked against measurements. Its energy was slow to settle, probably as electrons drifted into a level that the hole pulls down, so every functional's value may include some or all of that transfer.", "HSE06": -0.91, "PBEsol": -0.95}]}, {"quantity": "shift from free CCTBA's C bonded to 2 C and 2 Co, in eV", "methods_and_checks": ["Plane-wave PAW DFT in VASP 6.6.1, as the difference of total energies with and without a core hole, corrected on a surface for the hole's periodic images. Each functional takes the same structure, which r²SCAN+rVV10 in our DFT code relaxed, mostly from a learned potential's proposal. Each element's binding energies are tied to one measured line, so the functionals' agreement on their size shows little, and it's their changes between members that test them. The runs have a frozen core, and on our test molecules r²SCAN's 2p shifts of Al, Si, P and S were on average 6 to 7% larger than all-electron PySCF's, by up to 0.6 eV, and some metals' were off by as large a share or more. A small shift whose initial- and final-state parts nearly cancel can be off by a larger one. A member with unlike atoms of an element gives the sort that its note names. Unless the quantity names an element, that atom can be of another element from one member to the next, as the one that binds comes first. Outside metals each face has its own zero, its vacuum level, so a change of binding energy between faces includes that of their potentials, and spectra wouldn't show it as it stands. Members can differ in their site and coverage, and their own records have the known errors."], "members": [{"member": "bare Cu(111)", "note": "1s of C in CCTBA, bonded to 2 C and Co, and to Cu of the surface; counted from free CCTBA's C bonded to 2 C and 2 Co; its own record has a doubt; its sort is unchecked against measurements", "r²SCAN": -2.21, "RPBE": -2.29, "PBEsol": -2.1}, {"member": "bare Ru(0001)", "note": "1s of C in CCTBA, bonded to 2 C and 2 Co; counted from free CCTBA's C bonded to 2 C and 2 Co; its own record has a doubt; its sort is unchecked against measurements", "r²SCAN": -2.06, "RPBE": -2.03, "PBEsol": -1.85}, {"member": "bare Mo(110)", "note": "1s of C in CCTBA, bonded to 2 C and Co, and to Mo of the surface; counted from free CCTBA's C bonded to 2 C and 2 Co; its own record has a doubt; its sort is unchecked against measurements", "r²SCAN": -2.31, "RPBE": -2.33, "PBEsol": -2.17}, {"member": "β-Si₃N₄(0001) with 6.0 NH₂ and 6.0 NH per nm²", "note": "1s of C in CCTBA (which has no bond to the surface), bonded to 2 C and 2 Co; counted from free CCTBA's C bonded to 2 C and 2 Co; its own record has a doubt; its sort is unchecked against measurements. Its energy was slow to settle, probably as electrons drifted into a level that the hole pulls down, so every functional's value may include some or all of that transfer. Its values, but for PBEsol's, are from a second start, which stops sooner, with less transfer of electrons, and where a transfer is real the first may be the better.", "HSE06": -0.94, "PBEsol": -1.02}, {"member": "hydroxylated α-Al₂O₃(0001), with 15.3 bridging OH per nm²", "note": "1s of C in CCTBA (which has no bond to the surface), bonded to 2 C and 2 Co; counted from free CCTBA's C bonded to 2 C and 2 Co; its sort is unchecked against measurements", "r²SCAN": -0.91, "HSE06": -0.88, "PBEsol": -0.95}, {"member": "hydroxylated monoclinic HfO₂(-111), with 2.3 terminal OH and 2.3 bridging OH per nm²", "note": "1s of C in CCTBA, bonded to 2 C and 2 Co; counted from free CCTBA's C bonded to 2 C and 2 Co; its sort is unchecked against measurements", "r²SCAN": -0.14, "HSE06": -0.11, "PBEsol": -0.22}, {"member": "amorphous SiO₂ with 4.1 OH per nm²", "note": "1s of C in CCTBA (which has no bond to the surface), bonded to 2 C and 2 Co; counted from free CCTBA's C bonded to 2 C and 2 Co; its sort is unchecked against measurements", "r²SCAN": -0.61, "HSE06": -0.61, "PBEsol": -0.65}, {"member": "α-cristobalite SiO₂(101) with 4.9 single silanols per nm²", "note": "1s of C in CCTBA (which has no bond to the surface), bonded to 2 C and 2 Co; counted from free CCTBA's C bonded to 2 C and 2 Co; its sort is unchecked against measurements", "r²SCAN": -0.39, "HSE06": -0.37, "PBEsol": -0.42}, {"member": "amorphous SiO₂ with 4.1 Si–CH₃ per nm²", "note": "1s of C in CCTBA (which has no bond to the surface), bonded to 2 C and 2 Co; counted from free CCTBA's C bonded to 2 C and 2 Co; its sort is unchecked against measurements", "r²SCAN": -0.95, "HSE06": -0.93}]}, {"quantity": "shift from free CCTBA's C bonded to 3 H and C, in eV", "methods_and_checks": ["Plane-wave PAW DFT in VASP 6.6.1, as the difference of total energies with and without a core hole, corrected on a surface for the hole's periodic images. Each functional takes the same structure, which r²SCAN+rVV10 in our DFT code relaxed, mostly from a learned potential's proposal. Each element's binding energies are tied to one measured line, so the functionals' agreement on their size shows little, and it's their changes between members that test them. The runs have a frozen core, and on our test molecules r²SCAN's 2p shifts of Al, Si, P and S were on average 6 to 7% larger than all-electron PySCF's, by up to 0.6 eV, and some metals' were off by as large a share or more. A small shift whose initial- and final-state parts nearly cancel can be off by a larger one. A member with unlike atoms of an element gives the sort that its note names. Unless the quantity names an element, that atom can be of another element from one member to the next, as the one that binds comes first. Outside metals each face has its own zero, its vacuum level, so a change of binding energy between faces includes that of their potentials, and spectra wouldn't show it as it stands. Members can differ in their site and coverage, and their own records have the known errors."], "members": [{"member": "bare Cu(111)", "note": "1s of C in CCTBA, bonded to 3 H and C; the mean of 2 at -1.64 and 1 at -1.71 in r²SCAN; counted from free CCTBA's C bonded to 3 H and C; its own record has a doubt; its sort is unchecked against measurements", "r²SCAN": -1.66, "RPBE": -1.78, "PBEsol": -1.64}, {"member": "bare Ru(0001)", "note": "1s of C in CCTBA, bonded to 3 H and C; counted from free CCTBA's C bonded to 3 H and C; its own record has a doubt; its sort is unchecked against measurements", "r²SCAN": -1.5, "RPBE": -1.52, "PBEsol": -1.4}, {"member": "β-Si₃N₄(0001) with 6.0 NH₂ and 6.0 NH per nm²", "note": "1s of C in CCTBA (which has no bond to the surface), bonded to 3 H and C; counted from free CCTBA's C bonded to 3 H and C; its sort is unchecked against measurements", "r²SCAN": -0.94, "HSE06": -0.91}, {"member": "hydroxylated α-Al₂O₃(0001), with 15.3 bridging OH per nm²", "note": "1s of C in CCTBA (which has no bond to the surface), bonded to 3 H and C; counted from free CCTBA's C bonded to 3 H and C; its sort is unchecked against measurements", "r²SCAN": -1.0, "PBEsol": -1.04}, {"member": "hydroxylated monoclinic HfO₂(-111), with 2.3 terminal OH and 2.3 bridging OH per nm²", "note": "1s of C in CCTBA, bonded to 3 H and C; counted from free CCTBA's C bonded to 3 H and C; its sort is unchecked against measurements", "HSE06": -0.03, "PBEsol": -0.11}, {"member": "amorphous SiO₂ with 4.1 OH per nm²", "note": "1s of C in CCTBA (which has no bond to the surface), bonded to 3 H and C; counted from free CCTBA's C bonded to 3 H and C; its sort is unchecked against measurements", "r²SCAN": -1.16, "HSE06": -1.15, "PBEsol": -1.21}, {"member": "α-cristobalite SiO₂(101) with 4.9 single silanols per nm²", "note": "1s of C in CCTBA (which has no bond to the surface), bonded to 3 H and C; counted from free CCTBA's C bonded to 3 H and C; its sort is unchecked against measurements", "r²SCAN": -0.64, "HSE06": -0.62, "PBEsol": -0.67}, {"member": "amorphous SiO₂ with 4.1 Si–CH₃ per nm²", "note": "1s of C in CCTBA (which has no bond to the surface), bonded to 3 H and C; counted from free CCTBA's C bonded to 3 H and C; its sort is unchecked against measurements", "r²SCAN": -1.07, "HSE06": -1.05, "PBEsol": -1.1}]}, {"quantity": "shift from free CCTBA's C bonded to 4 C, in eV", "methods_and_checks": ["Plane-wave PAW DFT in VASP 6.6.1, as the difference of total energies with and without a core hole, corrected on a surface for the hole's periodic images. Each functional takes the same structure, which r²SCAN+rVV10 in our DFT code relaxed, mostly from a learned potential's proposal. Each element's binding energies are tied to one measured line, so the functionals' agreement on their size shows little, and it's their changes between members that test them. The runs have a frozen core, and on our test molecules r²SCAN's 2p shifts of Al, Si, P and S were on average 6 to 7% larger than all-electron PySCF's, by up to 0.6 eV, and some metals' were off by as large a share or more. A small shift whose initial- and final-state parts nearly cancel can be off by a larger one. A member with unlike atoms of an element gives the sort that its note names. Unless the quantity names an element, that atom can be of another element from one member to the next, as the one that binds comes first. Outside metals each face has its own zero, its vacuum level, so a change of binding energy between faces includes that of their potentials, and spectra wouldn't show it as it stands. Members can differ in their site and coverage, and their own records have the known errors."], "members": [{"member": "bare Cu(111)", "note": "1s of C in CCTBA, bonded to 4 C; counted from free CCTBA's C bonded to 4 C; its own record has a doubt; its sort is unchecked against measurements", "r²SCAN": -1.71, "RPBE": -1.81, "PBEsol": -1.65}, {"member": "β-Si₃N₄(0001) with 6.0 NH₂ and 6.0 NH per nm²", "note": "1s of C in CCTBA (which has no bond to the surface), bonded to 4 C; counted from free CCTBA's C bonded to 4 C; its sort is unchecked against measurements", "r²SCAN": -0.91, "HSE06": -0.89, "PBEsol": -0.95}, {"member": "hydroxylated α-Al₂O₃(0001), with 15.3 bridging OH per nm²", "note": "1s of C in CCTBA (which has no bond to the surface), bonded to 4 C; counted from free CCTBA's C bonded to 4 C; its sort is unchecked against measurements", "r²SCAN": -0.87, "PBEsol": -0.91}, {"member": "hydroxylated monoclinic HfO₂(-111), with 2.3 terminal OH and 2.3 bridging OH per nm²", "note": "1s of C in CCTBA, bonded to 4 C; counted from free CCTBA's C bonded to 4 C; its sort is unchecked against measurements", "r²SCAN": -0.08, "HSE06": -0.06, "PBEsol": -0.15}, {"member": "amorphous SiO₂ with 4.1 OH per nm²", "note": "1s of C in CCTBA (which has no bond to the surface), bonded to 4 C; counted from free CCTBA's C bonded to 4 C; its sort is unchecked against measurements", "r²SCAN": -0.86, "PBEsol": -0.9}, {"member": "α-cristobalite SiO₂(101) with 4.9 single silanols per nm²", "note": "1s of C in CCTBA (which has no bond to the surface), bonded to 4 C; counted from free CCTBA's C bonded to 4 C; its sort is unchecked against measurements", "r²SCAN": -0.46, "HSE06": -0.45, "PBEsol": -0.49}, {"member": "amorphous SiO₂ with 4.1 Si–CH₃ per nm²", "note": "1s of C in CCTBA (which has no bond to the surface), bonded to 4 C; counted from free CCTBA's C bonded to 4 C; its sort is unchecked against measurements", "HSE06": -0.95, "PBEsol": -1.0}]}, {"quantity": "shift from the substrate's own line, of a surface atom that the species has changed, in eV", "methods_and_checks": ["Plane-wave PAW DFT in VASP 6.6.1, as the difference of total energies with and without a core hole, corrected on a surface for the hole's periodic images. Each functional takes the same structure, which r²SCAN+rVV10 in our DFT code relaxed, mostly from a learned potential's proposal. Each element's binding energies are tied to one measured line, so the functionals' agreement on their size shows little, and it's their changes between members that test them. The runs have a frozen core, and on our test molecules r²SCAN's 2p shifts of Al, Si, P and S were on average 6 to 7% larger than all-electron PySCF's, by up to 0.6 eV, and some metals' were off by as large a share or more. A small shift whose initial- and final-state parts nearly cancel can be off by a larger one. A member with unlike atoms of an element gives the sort that its note names. Unless the quantity names an element, that atom can be of another element from one member to the next, as the one that binds comes first. Outside metals each face has its own zero, its vacuum level, so a change of binding energy between faces includes that of their potentials, and spectra wouldn't show it as it stands. Members can differ in their site and coverage, and their own records have the known errors."], "members": [{"member": "bare Cu(111)", "note": "2p3/2 of surface Cu bonded to 9 Cu, and to C and Co of the species; its own record has a doubt; its sort is unchecked against measurements", "r²SCAN": 0.14, "RPBE": 0.13, "PBEsol": 0.13}, {"member": "bare Ru(0001)", "note": "3d5/2 of surface Ru bonded to 9 Ru, and to 2 C and Co of the species; its own record has a doubt; its sort is unchecked against measurements", "r²SCAN": -0.16, "RPBE": -0.13, "PBEsol": -0.14}, {"member": "bare Mo(110)", "note": "3d5/2 of surface Mo bonded to 10 Mo, and to 3 C and Co of the species; its own record has a doubt; its sort is unchecked against measurements", "r²SCAN": 0.06, "RPBE": 0.03, "PBEsol": 0.02}, {"member": "hydroxylated monoclinic HfO₂(-111), with 2.3 terminal OH and 2.3 bridging OH per nm²", "note": "4f7/2 of surface Hf bonded to 6 O, and to O of the species; its own record has a doubt; its sort is unchecked against measurements. Its energy was slow to settle, probably as electrons drifted into a level that the hole pulls down, so every functional's value may include some or all of that transfer.", "HSE06": 0.33, "PBEsol": 0.27}]}, {"quantity": "Co 2p3/2 binding energy from the clean face's vacuum level, in eV", "methods_and_checks": ["Plane-wave PAW DFT in VASP 6.6.1, as the difference of total energies with and without a core hole, corrected on a surface for the hole's periodic images. Each functional takes the same structure, which r²SCAN+rVV10 in our DFT code relaxed, mostly from a learned potential's proposal. Each element's binding energies are tied to one measured line, so the functionals' agreement on their size shows little, and it's their changes between members that test them. The runs have a frozen core, and on our test molecules r²SCAN's 2p shifts of Al, Si, P and S were on average 6 to 7% larger than all-electron PySCF's, by up to 0.6 eV, and some metals' were off by as large a share or more. A small shift whose initial- and final-state parts nearly cancel can be off by a larger one. A member with unlike atoms of an element gives the sort that its note names. Unless the quantity names an element, that atom can be of another element from one member to the next, as the one that binds comes first. Outside metals each face has its own zero, its vacuum level, so a change of binding energy between faces includes that of their potentials, and spectra wouldn't show it as it stands. Members can differ in their site and coverage, and their own records have the known errors."], "members": [{"member": "β-Si₃N₄(0001) with 6.0 NH₂ and 6.0 NH per nm²", "note": "2p3/2 of Co in CCTBA (which has no bond to the surface), bonded to 5 C and Co; its own record has a doubt; its sort is unchecked against measurements. Its energy was slow to settle, probably as electrons drifted into a level that the hole pulls down, so every functional's value may include some or all of that transfer. Its values, but for PBEsol's, are from a second start, which stops sooner, with less transfer of electrons, and where a transfer is real the first may be the better.", "HSE06": 785.68, "PBEsol": 785.79}, {"member": "hydroxylated α-Al₂O₃(0001), with 15.3 bridging OH per nm²", "note": "2p3/2 of Co in CCTBA (which has no bond to the surface), bonded to 5 C and Co; its sort is unchecked against measurements", "r²SCAN": 785.96, "HSE06": 785.76, "PBEsol": 785.92}, {"member": "hydroxylated monoclinic HfO₂(-111), with 2.3 terminal OH and 2.3 bridging OH per nm²", "note": "2p3/2 of Co in CCTBA, bonded to 5 C and Co; its sort is unchecked against measurements", "r²SCAN": 786.65, "HSE06": 786.44, "PBEsol": 786.56}, {"member": "amorphous SiO₂ with 4.1 OH per nm²", "note": "2p3/2 of Co in CCTBA (which has no bond to the surface), bonded to 5 C and Co; its sort is unchecked against measurements", "r²SCAN": 786.21, "HSE06": 786.03, "PBEsol": 786.15}, {"member": "α-cristobalite SiO₂(101) with 4.9 single silanols per nm²", "note": "2p3/2 of Co in CCTBA (which has no bond to the surface), bonded to 5 C and Co; its sort is unchecked against measurements", "r²SCAN": 786.53, "HSE06": 786.32, "PBEsol": 786.48}, {"member": "amorphous SiO₂ with 4.1 Si–CH₃ per nm²", "note": "2p3/2 of Co in CCTBA (which has no bond to the surface), bonded to 5 C and Co; its sort is unchecked against measurements", "r²SCAN": 785.92, "HSE06": 785.72, "PBEsol": 785.88}]}, {"quantity": "O 1s binding energy from the clean face's vacuum level, in eV", "methods_and_checks": ["Plane-wave PAW DFT in VASP 6.6.1, as the difference of total energies with and without a core hole, corrected on a surface for the hole's periodic images. Each functional takes the same structure, which r²SCAN+rVV10 in our DFT code relaxed, mostly from a learned potential's proposal. Each element's binding energies are tied to one measured line, so the functionals' agreement on their size shows little, and it's their changes between members that test them. The runs have a frozen core, and on our test molecules r²SCAN's 2p shifts of Al, Si, P and S were on average 6 to 7% larger than all-electron PySCF's, by up to 0.6 eV, and some metals' were off by as large a share or more. A small shift whose initial- and final-state parts nearly cancel can be off by a larger one. A member with unlike atoms of an element gives the sort that its note names. Unless the quantity names an element, that atom can be of another element from one member to the next, as the one that binds comes first. Outside metals each face has its own zero, its vacuum level, so a change of binding energy between faces includes that of their potentials, and spectra wouldn't show it as it stands. Members can differ in their site and coverage, and their own records have the known errors."], "members": [{"member": "β-Si₃N₄(0001) with 6.0 NH₂ and 6.0 NH per nm²", "note": "1s of O in CCTBA (which has no bond to the surface), bonded to C; its own record has a doubt; its sort is unchecked against measurements. Its energy was slow to settle, probably as electrons drifted into a level that the hole pulls down, so every functional's value may include some or all of that transfer.", "HSE06": 538.53, "PBEsol": 538.5}, {"member": "hydroxylated α-Al₂O₃(0001), with 15.3 bridging OH per nm²", "note": "1s of O in CCTBA (which has no bond to the surface), bonded to C; its own record has a doubt; its sort is unchecked against measurements. Its energy was slow to settle, probably as electrons drifted into a level that the hole pulls down, so every functional's value may include some or all of that transfer.", "PBEsol": 538.58}, {"member": "hydroxylated monoclinic HfO₂(-111), with 2.3 terminal OH and 2.3 bridging OH per nm²", "note": "1s of O in CCTBA, bonded to C, and to Hf of the surface; its sort is unchecked against measurements", "r²SCAN": 539.37, "HSE06": 539.35, "PBEsol": 539.31}, {"member": "amorphous SiO₂ with 4.1 OH per nm²", "note": "1s of O in CCTBA (which has no bond to the surface), bonded to C; its sort is unchecked against measurements", "r²SCAN": 538.93, "HSE06": 538.92, "PBEsol": 538.91}, {"member": "α-cristobalite SiO₂(101) with 4.9 single silanols per nm²", "note": "1s of O in CCTBA (which has no bond to the surface), bonded to C; its sort is unchecked against measurements", "r²SCAN": 539.13, "HSE06": 539.12, "PBEsol": 539.12}, {"member": "amorphous SiO₂ with 4.1 Si–CH₃ per nm²", "note": "1s of O in CCTBA (which has no bond to the surface), bonded to C; its sort is unchecked against measurements", "r²SCAN": 538.54, "HSE06": 538.57, "PBEsol": 538.52}]}, {"quantity": "C 1s binding energy from the clean face's vacuum level, in eV", "methods_and_checks": ["Plane-wave PAW DFT in VASP 6.6.1, as the difference of total energies with and without a core hole, corrected on a surface for the hole's periodic images. Each functional takes the same structure, which r²SCAN+rVV10 in our DFT code relaxed, mostly from a learned potential's proposal. Each element's binding energies are tied to one measured line, so the functionals' agreement on their size shows little, and it's their changes between members that test them. The runs have a frozen core, and on our test molecules r²SCAN's 2p shifts of Al, Si, P and S were on average 6 to 7% larger than all-electron PySCF's, by up to 0.6 eV, and some metals' were off by as large a share or more. A small shift whose initial- and final-state parts nearly cancel can be off by a larger one. A member with unlike atoms of an element gives the sort that its note names. Unless the quantity names an element, that atom can be of another element from one member to the next, as the one that binds comes first. Outside metals each face has its own zero, its vacuum level, so a change of binding energy between faces includes that of their potentials, and spectra wouldn't show it as it stands. Members can differ in their site and coverage, and their own records have the known errors."], "members": [{"member": "β-Si₃N₄(0001) with 6.0 NH₂ and 6.0 NH per nm²", "note": "1s of C in CCTBA (which has no bond to the surface), bonded to H, C and 2 Co; its own record has a doubt; its sort is unchecked against measurements. Its energy was slow to settle, probably as electrons drifted into a level that the hole pulls down, so every functional's value may include some or all of that transfer. Its values, but for PBEsol's, are from a second start, which stops sooner, with less transfer of electrons, and where a transfer is real the first may be the better.", "HSE06": 289.01, "PBEsol": 289.18}, {"member": "hydroxylated α-Al₂O₃(0001), with 15.3 bridging OH per nm²", "note": "1s of C in CCTBA (which has no bond to the surface), bonded to H, C and 2 Co; its sort is unchecked against measurements", "r²SCAN": 288.97, "HSE06": 288.94, "PBEsol": 289.13}, {"member": "hydroxylated monoclinic HfO₂(-111), with 2.3 terminal OH and 2.3 bridging OH per nm²", "note": "1s of C in CCTBA, bonded to O and Co; its own record has a doubt; its sort is unchecked against measurements. Its energy was slow to settle, probably as electrons drifted into a level that the hole pulls down, so every functional's value may include some or all of that transfer.", "HSE06": 293.57, "PBEsol": 293.12}, {"member": "amorphous SiO₂ with 4.1 OH per nm²", "note": "1s of C in CCTBA (which has no bond to the surface), bonded to O and Co; its own record has a doubt; its sort is unchecked against measurements. Its energy was slow to settle, probably as electrons drifted into a level that the hole pulls down, so every functional's value may include some or all of that transfer.", "HSE06": 293.04, "PBEsol": 292.65}, {"member": "α-cristobalite SiO₂(101) with 4.9 single silanols per nm²", "note": "1s of C in CCTBA (which has no bond to the surface), bonded to H, C and 2 Co; its sort is unchecked against measurements", "r²SCAN": 289.7, "HSE06": 289.64, "PBEsol": 289.85}, {"member": "amorphous SiO₂ with 4.1 Si–CH₃ per nm²", "note": "1s of C in CCTBA (which has no bond to the surface), bonded to H, C and 2 Co; its sort is unchecked against measurements", "r²SCAN": 289.12, "HSE06": 289.06, "PBEsol": 289.27}]}]}